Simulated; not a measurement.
{"formula": "La3Os", "space_group": "Pnma", "property": "surface energy and work function", "of": {"face": "(1 0 0)", "termination": "2 La, with Os at 0.38 Å beneath it as cut"}, "method": {"name": "r²SCAN on a slab", "program": "dft"}, "notes": ["The cut breaks 20.6 La–La (3.76 to 3.99 Å) and 8.8 La–Os (2.70 to 3.11 Å) bonds per nm², for the two new faces together.", "The slab is bare and stoichiometric. A learned potential (PET-OMat) chose its cut and starting positions, from which r²SCAN relaxed it.", "The values leave out spin–orbit coupling."], "caution": "Some of these results are doubtful; see the notes after them.", "structure": {"cell": {"a": 7.384, "b": 9.979, "c": 6.811}, "sites": [["La", "4c", 0.0674, 0.25, 0.1385], ["La", "8d", 0.1628, 0.0683, 0.6728], ["Os", "4c", 0.389, 0.25, 0.9511]], "relaxed_in": "r²SCAN", "starting_structure": "a calculated one from the Materials Project", "slab": {"atoms": 32, "thickness_A": 14.8, "surface_cell": {"a": 6.81, "b": 9.98, "gamma": 90.0}}}, "values": {"surface_energy_J_per_m2": null, "work_function_eV": null}, "ground_state": {"method": "r²SCAN", "program": "dft", "energy_above_hull_meV_per_atom": 22, "magnetic_order": "none"}, "notes_on_the_results": {"notes": ["More than 3.5 Å below the face, neighbouring atoms move 0.5 Å against each other as the slab relaxes, so it may no longer be a piece of this crystal. So its figures are unreliable, and none is given as a value."], "on_the_method": {"known_error": "None applies, since it gives no value."}}, "run_times": {"this_property": ["The learned potential PET-OMat, first guess at the structure, which DFT may not use (16 atoms): 6 s on 4 vCPUs (AMD EPYC).", "The learned potential PET-OMat, screening and relaxations of candidate slabs, 3 runs (at most 112 atoms): from 50 s (1 face) to 4.1 min (14 faces) on 16 vCPUs (AMD EPYC), summing to 6.2 min.", "r²SCAN relaxation in a fixed cell, 3 runs (32 atoms, cell with vacuum): from 91 s (30 k-points, 8 steps) to 2.8 min (20 k-points, 8 steps) on 16 vCPUs, summing to 6.5 min.", "r²SCAN single point, 6 runs: from 56 s (16 atoms, 432 k-points) to 2.2 min (32 atoms, 48 k-points, cell with vacuum) on 16 vCPUs, summing to 8.7 min.", "Together these used 5.7 vCPU-hours.", "These runs were for 3 cuts of its faces together."]}}